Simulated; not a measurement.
{"fragment": "C6H6", "formula": "C6H6", "covered_by": "Si*, 32 in the cell, or 17.6 a nm²", "abbreviations": {"C6H6": "benzene, C6H6"}, "face": "C54-TiSi₂(111)", "about": "Part of a network of reactions for the thermal atomic layer deposition of TiSi2 on itself. The slab was cut from the crystal at rev-vdW-DF2's lattice (a = 4.805, b = 8.267, c = 8.541 Å), and is 6.9 Å thick, with its lowest 42% of atoms held and Si outermost. In rev-vdW-DF2 it had the lowest surface energy of 26 endings of 9 low-index faces that aren't polar, each in its smallest cell, at chemical potentials midway between those of the film's equilibria with its two neighbouring solids. In rev-vdW-DF2's tests of this slab with Cl, CO and an adatom, a finer k-mesh than the energies' moved an energy of adsorption by up to 0.01 eV (1.1%), a wider cell (where the site was the same) by 0.006 eV (0.5%), and more held layers by 0.04 eV (3.5%), where the percentages are of those energies' mean size. The film is taken to be this form of the crystal, though it may grow in another, or be amorphous.", "method": "Plane-wave PAW DFT in our DFT code. rev-vdW-DF2 made the structures and vibrations, from starts that learned potentials proposed, and r²SCAN+rVV10, optB88-vdW and RPBE are single points on those structures. optB88-vdW is close kin to rev-vdW-DF2, so their agreement shows little. RPBE has no dispersion, so it binds large fragments too weakly, to the slab and to each other. A star marks what is adsorbed. Energies are electronic, with no zero-point energy unless they say so. PET-MAD ran with D3 dispersion. The slab is Ti32Si64, with its lowest 40 atoms held, in a cell of 1.82 nm² by 27.5 Å, with a dipole correction. Its k-mesh is 2×2 shifted for structures and 2×2 shifted for energies, which are extrapolated from a Gaussian smearing of 0.2 eV. Each energy had a search for lower electronic states. rev-vdW-DF2's also tested for a magnet, and the other methods have spin only where it found one. In a bond or a structure the slab's atoms are marked (s) and the layer's (l), and z is from the slab's highest atom under the layer alone. Atoms count as bonded within 1.22 times the sum of their covalent radii plus 0.1 Å, and hollows of different stacking aren't told apart. Wavenumbers are with the slab held still, so by the reduced mass the stretch of a bond to one of its atoms is too low, by up to about half where that atom is much the lighter. The layer is held still too, so the stretch of a heavy atom's bond to one of its light atoms can be several times too low. The layer serves as the surface. Its atoms stay near their places in the lowest arrangement found in which all touch the slab, and none of the slab's moves by over about 1.8 Å. Each energy is taken against that layer alone. Whatever the equation names is added to the whole layer. Whether such a layer would form, or last at a process's temperature, isn't tested here.", "the_layer_alone_in_rev-vdW-DF2": {"copies_by_their_bonds": {"Si to 2 Si and 1 Ti": 10, "Si to 1 Si": 8, "Si to 4 Si and 2 Ti": 8, "Si to 3 Si and 1 Ti": 6}, "contacts_of_bonding_length_between_copies": {"Si–Si": 56}, "it_rebuilds_the_face": "It moves atoms of the slab by up to about 1.1 Å."}, "known_errors": ["Against 9 binding energies of H, O and small molecules on Ru, Rh and Ir, derived from measurements, the mean absolute error was 0.33 eV (29% of the mean size) in rev-vdW-DF2, 0.49 (43%) in r²SCAN+rVV10, 0.33 (29%) in optB88-vdW and 0.29 (25%) in RPBE. In rev-vdW-DF2, all of them were too strong. RPBE's error is mostly that of NH₃ and two alkanes, which it binds too weakly or not at all. In rev-vdW-DF2, 7 differences between them of over 0.2 eV (0.61 on average) were 25% off, and 100% had the right sign. So rev-vdW-DF2 missed our pass mark (0.2 eV and 25%, with differences under 50% off and 85% right in sign). Trends between faces are barely tested. No measured case had a halogen, a precursor or a large ligand, or was on Mo or a compound.", "That check is of clean faces. Among spectators only two values were checked, water's binding among O on Ru and CO's barrier to burning among O on Rh (with 0.44 of a layer, against the measured 0.5), and the mean absolute error was 0.18 eV (20% of the mean size) in rev-vdW-DF2, 0.33 (37%) in r²SCAN+rVV10, 0.18 (21%) in optB88-vdW and 0.27 (30%) in RPBE. These are too few for a pass.", "A lower arrangement may exist. A fragment that is no step's reactant has seldom had such a start.", "Of 161 random states and tops on covered faces, a search twice as long from another seed found one lower by over 0.1 eV for 29 (18%), by 1.12 eV at most, and only a higher one for 25. It found one for 1 of the 2 that had none.", "In 14 random cases with no spin in the narrower cells, VASP's r²SCAN+rVV10 gave the saddles' heights over their two ends within 0.008 eV of this program's on average (1.0% of their mean size), and 0.04 eV at worst."], "search": "The learned potential PET-MAD relaxed 112 starts, and then 96 changes to the lowest. Another learned potential relaxed the lowest again, with more starts. DFT relaxed 4 of the proposed structures.", "reaction": "C6H6(g) → C6H6*", "its_energy_eV": {"covered": {"rev-vdW-DF2": -0.45, "r²SCAN+rVV10": -0.46, "optB88-vdW": -0.57, "RPBE": 0.22, "range": "0.79 eV, 186% of their mean size (0.12 eV without RPBE)", "signs": "differ, but only by RPBE's"}, "clean": {"rev-vdW-DF2": -0.48, "r²SCAN+rVV10": -0.49, "optB88-vdW": -0.57, "RPBE": 0.22}}, "rise_from_the_clean_face_eV": {"rev-vdW-DF2": 0.02, "r²SCAN+rVV10": 0.03, "optB88-vdW": 0.01, "RPBE": 0.0, "range": "0.03 eV, of values near zero (0.02 eV without RPBE)", "signs": "too near zero to tell"}, "in_rev-vdW-DF2": {"bonded": "no bond to the slab", "bonded_on_the_clean_face": "no bond to the slab", "bonds_to_the_slab_Å": "none, and the nearest contact is 3.32 Å", "own_bonds_Å": {"C1–C3": 1.4, "C3–C5": 1.4, "C5–C7": 1.4, "C7–C9": 1.4, "C1–C11": 1.4, "C9–C11": 1.4}, "bader_charge_e": -0.01, "bader_charges_e": {"C1": -0.03, "C3": -0.03, "C5": -0.02, "C7": -0.02, "C9": -0.02, "C11": -0.03}, "work_function_eV": {"the_layer_alone": 4.96, "with_it": 4.83}, "wavenumbers_cm-1": "18 32 46 65 81 85 393 395 601 602 671 699 837 839 955 957 984 989 998 1032 1034 1141 1160 1161 1337 1338 1465 1466 1582 1582 3058 3071 3071 3081 3087 3096", "structure_Å": "C1 0.00 0.00 4.75; H2 1.03 -0.06 4.39; C3 -0.57 1.24 5.02; H4 0.00 2.16 4.87; C5 -1.89 1.32 5.50; H6 -2.34 2.29 5.71; C7 -2.62 0.15 5.70; H8 -3.65 0.20 6.06; C9 -2.05 -1.10 5.42; H10 -2.63 -2.01 5.56; C11 -0.74 -1.17 4.94; H12 -0.29 -2.14 4.73"}, "notes": ["Some of the clean face's values are from a cell of another width."], "doubts": ["Some of these results are doubtful; see the notes after them."], "notes_on_the_results": {"doubts": ["The layer itself may not last. In rev-vdW-DF2 a structure of it in which a copy rose out of contact with the slab lay 0.14 eV lower, and was set aside."]}, "run_times": ["a search for a fragment's layers with the learned potential PET-MAD (136 atoms): 6,369 s on 16 vCPUs (AMD EPYC).", "anneals by molecular dynamics, and relaxations with a learned potential, and not DFT (128 atoms): 75 s on one shared H100.", "relaxations with a learned potential, and not DFT, 2 runs (128 to 140 atoms): 3 to 36 s each on one shared H100.", "rev-vdW-DF2 relaxation of a slab in our DFT code, 8 runs (128 to 140 atoms): 92 to 753 s each on 16 vCPUs (AMD EPYC, Intel Xeon).", "rev-vdW-DF2 single point on a slab in our DFT code, with a search for lower electronic states, 4 runs (128 to 140 atoms): 37 to 360 s each on 16 vCPUs (AMD EPYC, Intel Xeon).", "a search for a fragment's poses with the learned potential PET-MAD (140 atoms): 1,480 s on 16 vCPUs (Intel Xeon).", "r²SCAN+rVV10 single point on a slab in our DFT code, with a search for lower electronic states, 2 runs (128 to 140 atoms): 129 to 195 s each on 16 vCPUs (AMD EPYC, Intel Xeon).", "optB88-vdW single point on a slab in our DFT code, with a search for lower electronic states, 2 runs (128 to 140 atoms): 40 to 48 s each on 16 vCPUs (AMD EPYC).", "RPBE single point on a slab in our DFT code, with a search for lower electronic states, 2 runs (128 to 140 atoms): 28 to 40 s each on 16 vCPUs (AMD EPYC).", "rev-vdW-DF2 force constants of an adsorbate by finite differences in our DFT code, 2 runs (140 atoms): 849 to 3,293 s each on 16 vCPUs (AMD EPYC, Intel Xeon)."]}